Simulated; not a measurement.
{"formula": "Na4BaCl6", "space_group": "Cmcm", "property": "spin–orbit splittings at the band edges", "method": {"name": "r²SCAN with spin–orbit coupling", "program": "dft", "known_error": "In our tests on 11 semiconductors with no atom heavier than tellurium, r²SCAN's split-off energies were typically 5% under the measured ones (in Carrier and Wei, arXiv:cond-mat/0403409), while its gaps are usually too narrow, and its spin splittings have had only one test against measurement (Sakano et al., arXiv:1205.3005)."}, "notes": ["The bands, and so the gap, were made self-consistent with spin–orbit coupling, with no atom moved.", "The crystal has an inversion, which with time reversal keeps every level twofold, so no band's spins are split.", "Coordinates of k are in the reciprocal axes of the conventional cell.", "The remaining notes are on the crystal's structure and ground state.", "The gap of a halide in r²SCAN+rVV10 is typically 25 to 35% too narrow, by our tests."], "values": {"r²SCAN_gap_without_the_coupling_eV": 5.52, "r²SCAN_gap_with_the_coupling_eV": 5.49, "valence_top_at": "Γ", "conduction_bottom_at": "zone-boundary point k = (0, 1, 0)", "valence_spin_splitting_meV": 0, "valence_spin_splitting_coefficient_α_eV_Å": 0, "conduction_spin_splitting_meV": 0, "conduction_spin_splitting_coefficient_α_eV_Å": 0}, "structure": {"cell": {"a": 4.11, "b": 12.908, "c": 19.952}, "sites": [["Na", "8f", 0, 0.0937, 0.1232], ["Na", "8f", 0, 0.3612, 0.0385], ["Ba", "4c", 0, 0.8391, 0.25], ["Cl", "4a", 0, 0, 0], ["Cl", "4c", 0, 0.166, 0.25], ["Cl", "8f", 0, 0.2685, 0.5881], ["Cl", "8f", 0, 0.4541, 0.1598]], "relaxed_in": "r²SCAN+rVV10", "starting_structure": "a calculated one from the Alexandria database"}, "ground_state": {"method": "r²SCAN+rVV10", "program": "dft", "energy_above_hull_meV_per_atom": 28, "magnetic_order": "none"}, "notes_on_the_results": {"notes": ["Without the coupling, neither edge is a threefold level that lies clear of the other bands, so no split-off energy is given."]}, "run_times": {"this_property": ["r²SCAN single point (22 atoms, 24 k-points): 21 s on 4 vCPUs (Intel Xeon).", "r²SCAN single point (22 atoms, 80 k-points): 10 s on 16 vCPUs (AMD EPYC).", "r²SCAN single point with band energies (22 atoms, 24 k-points, bands at 38 k-points): 12 s on 16 vCPUs (Intel Xeon).", "r²SCAN single point with band energies (22 atoms, 24 k-points, bands at 8 k-points): 25 s on 4 vCPUs (Intel Xeon).", "r²SCAN+SOC single point with band energies (22 atoms, 24 k-points, with a search for the band edges over many further k-points): 24 s on 16 vCPUs (Intel Xeon).", "Together these used 15 vCPU-minutes."]}}